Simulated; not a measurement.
{"formula": "ZnIrSbO6", "space_group": "P4_2nm", "property": "a calculation that gave no result", "of": {"calculation": "magnetocrystalline anisotropy", "settings": {"functional": "r2SCAN", "self-consistent": false}}, "method": {"name": "magnetocrystalline anisotropy, for the crystal as relaxed in r²SCAN", "program": "dft"}, "notes": ["The remaining notes are on the crystal's structure and ground state.", "The magnetic orders were compared without spin–orbit coupling, which is strong on Ir, and can change which is lowest.", "r²SCAN can choose the wrong magnetic order, or give one to a crystal that really has none."], "caution": "The crystal's structure or ground state is in some doubt; see the notes after the results.", "structure": {"cell": {"a": 4.602, "c": 9.385}, "sites": [["Zn", "2a", 0, 0, 0], ["Ir", "2a", 0, 0, 0.3345], ["Sb", "2a", 0, 0, 0.6676], ["O", "4c", 0.1888, 0.1888, 0.4966], ["O", "4c", 0.195, 0.195, 0.1711], ["O", "4c", 0.2034, 0.2034, 0.8286]], "relaxed_in": "r²SCAN", "starting_structure": "a calculated one from the Alexandria database"}, "ground_state": {"method": "r²SCAN", "program": "dft", "energy_above_hull_meV_per_atom": 34, "magnetic_order": "antiferromagnetic"}, "notes_on_the_results": {"notes": ["The anisotropy is not settled, since the spins' response to spin–orbit coupling could not be solved in second variation. Self-consistent runs, which don't need that response, weren't made.", "The remaining notes are on the crystal's structure and ground state.", "Without a U, the gap in r²SCAN of a compound with moments on an open d shell can be several times too narrow.", "By the formula's charges, its Ir has four 5d electrons, and in an octahedron spin–orbit coupling usually leaves such an ion with no moment (J = 0). So the real crystal may well have no moments on Ir, and no order of them. In our tests K₂OsBr₆ and Ba₂YIrO₆ kept their moments even with the coupling, though both are really non-magnetic (Warzanowski et al., doi:10.1103/PhysRevB.108.125120, 2023; and Hammerath et al., arXiv:1707.06027, 2017)."]}, "run_times": {"this_calculation": ["r²SCAN single point with force-theorem magnetic anisotropy, stopped by an error (36 atoms, 32 k-points, spin-polarised): 63 s on 16 vCPUs (AMD EPYC).", "r²SCAN single point (36 atoms, 32 k-points, spin-polarised): 55 s on 4 vCPUs (AMD EPYC).", "pymatgen, Ewald sums of magnetic dipoles: 1 s on 4 vCPUs (AMD EPYC).", "Together these used 21 vCPU-minutes."]}}